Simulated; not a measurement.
{"formula": "C28H16Cu2FeN12", "space_group": "P-1", "property": "one free layer's structure and bands, and the energy to peel it off the crystal", "method": {"name": "r²SCAN+rVV10, with HSE06 for the gap that is marked so", "program": "dft", "known_error": "In our tests its exfoliation energies lay within the wide scatter of measurements for three crystals and 35% under the one measurement for a fourth, the gaps of 11 monolayers were on average a fifth narrower than tunnelling spectra give on a substrate (which itself narrows them), and the ionisation energies of three dichalcogenides were within 0.15 eV of the usual values on a substrate, so that with the narrow gaps their affinities came out 0.4 to 0.6 eV too large, while wide-gap BN's ionisation energy was 1.5 eV too small. Those tests were all without HSE06."}, "notes": ["Here k is in the reciprocal vectors of the layer's cell.", "The layer's values leave out spin–orbit coupling.", "The shortest contact between the crystal's layers is N–H.", "The layer was relaxed with about 14 Å of vacuum between its images, keeping its symmetry, and wasn't tested for distortions or unstable vibrations. Its cell is converged to about 0.3% by its stress, with any steps made between relaxations in fixed cells.", "The space group and the ground state are the bulk crystal's, as are the sizes of the errors in the later notes, though their warnings about the method hold for the layer too.", "The remaining notes are on the crystal's structure and ground state.", "The gap in r²SCAN+rVV10 is typically 20 to 30% too narrow, by our tests."], "caution": "Some of these results are doubtful; see the notes after them.", "values": {"exfoliation_energy_meV_per_Å2": 22.2, "exfoliation_energy_meV_per_atom": 19, "layer_band_gap_eV": 1.57, "layer_gap_is_direct": true, "layer_valence_top_at": "k = (0, 0.5)", "layer_conduction_bottom_at": "k = (0, 0.5)", "layer_band_gap_hse06_eV": 2.8, "layer_ionisation_energy_eV": 6.09, "layer_electron_affinity_eV": 4.52, "layer_magnetic_order": "none", "layer_thickness_between_outermost_nuclei_Å": 13.99, "layer_strain_when_freed_percent": {"least": -1.7, "greatest": -0.1}, "layer_spacing_in_the_crystal_Å": 12.92, "shortest_contact_between_layers_Å": 2.39}, "structure": {"free_layer": {"layer_group_in_its_standard_setting": "p-1", "cell": {"a": 6.633, "b": 7.519, "gamma": 98.74}, "columns": ["element", "x", "y", "height_Å"], "atoms": [["Fe", 0.0, 0.0, 0.0], ["Cu", 0.4507, 0.564, -1.073], ["Cu", 0.5493, 0.436, 1.073], ["C", 0.7335, 0.7049, -6.009], ["C", 0.1176, 0.1118, -5.109], ["C", 0.7764, 0.6284, -4.76], ["C", 0.9624, 0.569, -4.503], ["C", 0.7553, 0.0948, -4.399], ["C", 0.9596, 0.0824, -4.135], ["C", 0.6322, 0.6204, -3.737], ["C", 0.622, 0.0728, -3.325], ["C", 0.9949, 0.506, -3.233], ["C", 0.0188, 0.0485, -2.834], ["C", 0.8443, 0.5037, -2.267], ["C", 0.692, 0.0409, -2.051], ["C", 0.2824, 0.7435, -1.017], ["C", 0.3221, 0.3307, -0.505], ["C", 0.6779, 0.6693, 0.505], ["C", 0.7176, 0.2565, 1.017], ["C", 0.308, 0.9591, 2.051], ["C", 0.1557, 0.4963, 2.267], ["C", 0.9812, 0.9515, 2.834], ["C", 0.0051, 0.494, 3.233], ["C", 0.378, 0.9272, 3.325], ["C", 0.3678, 0.3796, 3.737], ["C", 0.0404, 0.9176, 4.135], ["C", 0.2447, 0.9052, 4.399], ["C", 0.0376, 0.431, 4.503], ["C", 0.2236, 0.3715, 4.76], ["C", 0.8824, 0.8882, 5.109], ["C", 0.2665, 0.2951, 6.009], ["N", 0.6972, 0.774, -6.993], ["N", 0.2576, 0.1399, -5.809], ["N", 0.6649, 0.5597, -2.513], ["N", 0.889, 0.0293, -1.805], ["N", 0.1733, 0.8435, -0.689], ["N", 0.2033, 0.2008, -0.33], ["N", 0.7967, 0.7992, 0.33], ["N", 0.8267, 0.1565, 0.689], ["N", 0.111, 0.9707, 1.805], ["N", 0.3351, 0.4403, 2.513], ["N", 0.7424, 0.8601, 5.809], ["N", 0.3028, 0.226, 6.993], ["H", 0.7034, 0.1203, -5.397], ["H", 0.0762, 0.5736, -5.285], ["H", 0.4876, 0.6673, -3.904], ["H", 0.4627, 0.0823, -3.475], ["H", 0.1366, 0.4601, -2.964], ["H", 0.1754, 0.0384, -2.598], ["H", 0.8667, 0.4571, -1.259], ["H", 0.5905, 0.0253, -1.2], ["H", 0.4095, 0.9747, 1.2], ["H", 0.1333, 0.5429, 1.259], ["H", 0.8246, 0.9616, 2.598], ["H", 0.8634, 0.5399, 2.964], ["H", 0.5373, 0.9177, 3.475], ["H", 0.5124, 0.3327, 3.904], ["H", 0.9238, 0.4264, 5.285], ["H", 0.2966, 0.8797, 5.397]], "relaxed_in": "r²SCAN+rVV10"}, "bulk_crystal": {"cell": {"a": 6.69, "b": 7.605, "c": 13.37, "alpha": 75.41, "beta": 84.65, "gamma": 80.38}, "sites": [["Fe", "1a", 0, 0, 0], ["Cu", "2i", 0.4348, 0.398, 0.082], ["C", "2i", 0.0087, 0.8386, 0.2177], ["C", "2i", 0.0361, 0.6034, 0.7638], ["C", "2i", 0.0604, 0.2433, 0.6825], ["C", "2i", 0.0617, 0.7098, 0.6646], ["C", "2i", 0.0892, 0.6588, 0.3881], ["C", "2i", 0.1902, 0.5702, 0.8314], ["C", "2i", 0.2449, 0.7796, 0.6368], ["C", "2i", 0.2688, 0.242, 0.6592], ["C", "2i", 0.2742, 0.8943, 0.5364], ["C", "2i", 0.275, 0.2205, 0.0748], ["C", "2i", 0.3149, 0.651, 0.0364], ["C", "2i", 0.3172, 0.0879, 0.8375], ["C", "2i", 0.3939, 0.7401, 0.7091], ["C", "2i", 0.3969, 0.1599, 0.7389], ["N", "2i", 0.1166, 0.0879, 0.8591], ["N", "2i", 0.1721, 0.1294, 0.0511], ["N", "2i", 0.1988, 0.7872, 0.0223], ["N", "2i", 0.2175, 0.5731, 0.4399], ["N", "2i", 0.2918, 0.9892, 0.4547], ["N", "2i", 0.3662, 0.6381, 0.8052], ["H", "2i", 0.0557, 0.259, 0.3902], ["H", "2i", 0.1034, 0.4526, 0.2094], ["H", "2i", 0.1686, 0.8395, 0.1974], ["H", "2i", 0.1736, 0.4882, 0.9099], ["H", "2i", 0.3256, 0.3065, 0.5825], ["H", "2i", 0.4137, 0.0283, 0.9017], ["H", "2i", 0.4405, 0.8478, 0.2754], ["H", "2i", 0.4641, 0.2055, 0.3108]], "relaxed_in": "r²SCAN+rVV10", "starting_structure": "a measured one from the Crystallography Open Database"}}, "ground_state": {"method": "r²SCAN+rVV10", "program": "dft", "energy_above_hull_meV_per_atom": 283, "magnetic_order": "none"}, "notes_on_the_results": {"notes": ["The layer changes its shape when it's freed, with atoms moving by up to 0.8 Å.", "Where the edges lie is less sure than the gap, since other valleys may come close.", "In HSE06, by the DFT code, at the same positions and without spin–orbit coupling, the layer's gap is 2.80 eV, direct or nearly so. If this gap lies between the filled and the empty d levels of Fe, HSE06 may overstate it, since in pyrite it sets such levels over 1 eV farther apart than GW does (Zhang and Jiang, 2021, Front. Chem. 9, 747972). The crystal's gap in HSE06 is 2.72 eV."]}, "run_times": {"this_property": ["r²SCAN+rVV10 single point, 13 runs (59 atoms): from 15 s to 22 s (both of those: 36 k-points) on 16 vCPUs, summing to 3.9 min.", "r²SCAN+rVV10 relaxation in a fixed cell, 8 runs (59 atoms): from 49 s (36 k-points, 9 steps) to 98 s (12 k-points, cell with vacuum, 22 steps) on 16 vCPUs (AMD EPYC), summing to 9.7 min.", "r²SCAN+rVV10 single point with band energies, 2 runs (59 atoms, 12 k-points, cell with vacuum): 31 s (bands at 28 k-points) and 51 s (bands at 49 k-points) on 16 vCPUs (AMD EPYC).", "HSE06 single point with band energies, 2 runs (59 atoms): 52 s (18 k-points, bands at 6 k-points) and 64 s (9 k-points, bands at 8 k-points, cell with vacuum) on 32 vCPUs (AMD EPYC).", "Together these used 5.0 vCPU-hours."]}}